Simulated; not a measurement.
{"film": "amorphous GeS₂", "gas": "CH₄", "method": "Plane-wave PAW DFT in VASP 6.6.1, at Γ, in fixed periodic cells with one neutral molecule or atom of the gas. The learned potential PET-MAD-S 1.6, with D3, proposed the sites and paths, and chose the optimiser's steps. Any structure here was then relaxed on r²SCAN+rVV10's own forces, with a cutoff of 400 eV and VASP's standard PAW datasets for most non-metals. Those settings also gave the vibrations, and leave multiple bonds such as N₂'s about 1% too long. Energies are single points at those structures, with more accurate datasets and a cutoff of 600 eV, in r²SCAN+rVV10, rev-vdW-DF2, PBE0-D3(BJ) and r²SCAN. The last lacks long-range dispersion, and any of them may prefer another site or path than the first's. Spin is assumed to be absent. Energies have no zero-point or thermal term, unless they say so.", "cells": "The film is modelled by 6 periodic cells, with no surface, which were chosen from 10 for a low energy and a wide gap. First a learned NEP potential quenched them from the melt at a median of about 0.5 K/ps under 0.3 GPa, and the learned PET-MAD-S 1.6 annealed those. r²SCAN, in an earlier build of our DFT code, then aged each by keeping whichever of over 100 local disturbances lowered it, and r²SCAN+rVV10 relaxed it to zero stress. This case tried 5 of them, with their atoms relaxed again in VASP.", "check_against_measurements": "This case has no verdict of its own. r²SCAN+rVV10's medians, with zero-point energy, were compared with measurements by marks that were set beforehand. For He, Ne, H₂, O₂, Ar and N₂ in plain, melt-quenched amorphous SiO₂ they're 0.07 eV from silica glass's heats of solution on average, and five bind too strongly. That passes the mark of 0.1 eV, but is 64% of their mean size, so it shows little more than that they're small. SiO₂ of ordinary density that was built by bond switching does the same.", "known_errors": "These are in r²SCAN+rVV10, with percentages of the values' mean size. A case's cells scatter by 0.12 eV (33%) on average, as a standard deviation, so a median of five is itself rough. In cells of 22 films, nearly all of light elements, eight k-points, relaxing at the final settings, or single points in a second code (our DFT code) each moved the value by at most 0.006 eV (under 2%) on average, as did eight copies of the cell with one molecule, in the learned potential. A harder search from another seed found a site more than 0.05 eV lower in 1 of 30 cells, by 0.38 eV (57% of that one).", "film_alone": {"atoms_in_a_cell": {"Ge": 34, "S": 68}, "density_g_per_cm3": 2.72, "median_gap_at_Γ_eV": {"r²SCAN+rVV10": 1.5, "rev-vdW-DF2": 1.31, "PBE0-D3(BJ)": 2.79, "r²SCAN": 1.51}}, "definitions": "A cell's energy of solution is that of moving one molecule or atom from the vacuum to the lowest site found in that cell, and is negative where it binds. The gas has to stay whole, with no new covalent bond, though it may bind to a metal's ion, and H₂O, NH₃, HF and H₂ to any cation. The potential relaxed it from dozens of starts in each cell, and r²SCAN+rVV10 from the lowest few of those. A real film also has rare sites that cells so small lack, which could hold the first of a gas more tightly. The gas's vibrations are harmonic, with the film held. One whose force constant is negative or under 0.05 eV/Å² is listed as soft, and is raised to that wherever it's used. The film's strain energy is that of its atoms as they stand, with the gas taken away, minus the relaxed film's. Two of the film's atoms count as bonded up to 0.33 Å beyond their covalent radii's sum, but not a metal to a metal, Si or Ge, nor two cations that only share an edge. A bond is listed as broken or made only if their distance also changes by more than 0.5 Å.", "cells_with_a_value": 5, "free_gas_in_r²SCAN+rVV10": {"bonds_Å": [1.09, 1.09, 1.09, 1.09], "wavenumbers_per_cm": [1320, 1320, 1320, 1560, 1560, 3020, 3140, 3140, 3150]}, "median_energy_of_solution_eV": {"r²SCAN+rVV10": -0.29, "rev-vdW-DF2": -0.28, "PBE0-D3(BJ)": -0.32, "r²SCAN": -0.04}, "methods_with_dispersion_agree": {"on_the_sign": true, "spread_eV": 0.04, "as_a_percent_of_r²SCAN+rVV10's": 14}, "r²SCAN+rVV10's_median_with_the_gas's_zero-point_energy_eV": -0.25, "by_cell": {"cell 1": {"energy_above_the_free_gas_eV": {"r²SCAN+rVV10": -0.22, "rev-vdW-DF2": -0.19, "PBE0-D3(BJ)": -0.24, "r²SCAN": 0.04}, "r²SCAN+rVV10": {"zero-point_energy_above_the_free_gas's_eV": 0.04, "gas's_wavenumbers_per_cm": [100, 110, 120, 150, 180, 260, 1290, 1300, 1310, 1510, 1530, 3000, 3110, 3130, 3140], "gas's_bonds_Å": [1.091, 1.092, 1.093, 1.093], "nearest_contacts_Å": "H···S 2.91, H···Ge 2.92, H···S 2.95, H···Ge 2.99, H···Ge 3.06, H···S 3.07", "gas's_Bader_charge": -0.01, "from_its_centre_to_the_untouched_film's_nearest_atom_Å": 3.13, "film's_largest_move_Å": "Ge 0.20", "film's_strain_energy_eV": 0.03, "film's_bonds_changed": "none", "gas's_atoms_from_its_centre_Å": "C 0.00 0.00 0.00; H -0.04 0.69 0.85; H 0.65 0.40 -0.78; H -1.00 -0.17 -0.40; H 0.41 -0.94 0.37", "film's_atoms_within_4_Å_of_that_centre": "Ge -1.25 3.01 -0.46; S 0.54 -2.31 -2.38; S -2.07 -2.85 0.24; S 2.51 2.60 0.30; Ge -0.26 -3.62 -0.76; S 3.31 -1.21 1.46; S 0.10 -1.96 3.32; S 0.93 1.54 3.46; S -2.75 2.46 1.30"}}, "cell 2": {"energy_above_the_free_gas_eV": {"r²SCAN+rVV10": -0.29, "rev-vdW-DF2": -0.28, "PBE0-D3(BJ)": -0.32, "r²SCAN": -0.04}, "r²SCAN+rVV10": {"zero-point_energy_above_the_free_gas's_eV": 0.05, "gas's_wavenumbers_per_cm": [90, 100, 140, 190, 210, 220, 1300, 1310, 1310, 1530, 1540, 3000, 3110, 3120, 3130], "gas's_bonds_Å": [1.092, 1.092, 1.093, 1.094], "nearest_contacts_Å": "H···S 2.98, H···S 3.00, H···S 3.12, H···S 3.13, H···S 3.13, H···S 3.24", "gas's_Bader_charge": -0.02, "from_its_centre_to_the_untouched_film's_nearest_atom_Å": 3.28, "film's_largest_move_Å": "S 0.13", "film's_strain_energy_eV": 0.02, "film's_bonds_changed": "none", "gas's_atoms_from_its_centre_Å": "C 0.00 0.00 0.00; H -0.98 0.46 0.11; H 0.12 -0.80 0.74; H 0.78 0.74 0.16; H 0.09 -0.41 -1.01", "film's_atoms_within_4_Å_of_that_centre": "S 3.30 -0.88 0.00; S 0.74 1.29 3.09; S -0.53 2.40 -2.50; S -2.92 -0.81 -1.99; S -2.98 -1.63 1.28; S -0.80 -3.68 -0.88; Ge -2.77 -2.61 -0.74"}}, "cell 3": {"energy_above_the_free_gas_eV": {"r²SCAN+rVV10": -0.13, "rev-vdW-DF2": -0.09, "PBE0-D3(BJ)": -0.21, "r²SCAN": 0.13}, "r²SCAN+rVV10": {"zero-point_energy_above_the_free_gas's_eV": 0.05, "gas's_wavenumbers_per_cm": [90, 100, 120, 180, 200, 280, 1290, 1310, 1320, 1530, 1540, 3000, 3110, 3120, 3150], "gas's_bonds_Å": [1.089, 1.092, 1.093, 1.094], "nearest_contacts_Å": "H···S 2.77, H···S 2.88, H···S 2.93, H···S 3.02, H···S 3.10, H···S 3.16", "gas's_Bader_charge": -0.03, "from_its_centre_to_the_untouched_film's_nearest_atom_Å": 2.98, "film's_largest_move_Å": "S 0.60", "film's_strain_energy_eV": 0.11, "film's_bonds_changed": "none", "gas's_atoms_from_its_centre_Å": "C 0.00 0.00 0.00; H -0.76 0.65 -0.44; H 0.12 0.25 1.05; H 0.95 0.13 -0.53; H -0.32 -1.04 -0.08", "film's_atoms_within_4_Å_of_that_centre": "S 0.63 3.33 0.48; S -2.57 -0.21 2.35; S 2.46 0.54 2.51; S 0.04 -0.09 -3.59; S 1.11 -3.07 -1.55; Ge 2.51 2.44 1.33; Ge -0.29 -2.22 -3.05; S -2.34 -2.00 -2.23; S -0.12 -3.11 2.37; Ge -2.19 0.01 -3.25; S -2.89 1.74 -2.13"}}, "cell 4": {"energy_above_the_free_gas_eV": {"r²SCAN+rVV10": -0.33, "rev-vdW-DF2": -0.35, "PBE0-D3(BJ)": -0.36, "r²SCAN": -0.12}, "r²SCAN+rVV10": {"zero-point_energy_above_the_free_gas's_eV": 0.03, "gas's_wavenumbers_per_cm": ["soft", 70, 80, "soft", 130, 130, 1300, 1310, 1310, 1540, 1540, 2990, 3110, 3120, 3120], "gas's_bonds_Å": [1.092, 1.092, 1.093, 1.093], "nearest_contacts_Å": "H···S 3.12, H···S 3.27, H···S 3.30, H···S 3.31, H···S 3.33, H···S 3.33", "gas's_Bader_charge": -0.01, "from_its_centre_to_the_untouched_film's_nearest_atom_Å": 3.81, "film's_largest_move_Å": "S 0.05", "film's_strain_energy_eV": 0.0, "film's_bonds_changed": "none", "gas's_atoms_from_its_centre_Å": "C 0.00 0.00 0.00; H 0.55 -0.44 0.83; H 0.70 0.47 -0.69; H -0.70 0.75 0.38; H -0.56 -0.78 -0.53", "film's_atoms_within_4_Å_of_that_centre": "S 3.05 -1.66 -1.58; S 2.34 2.72 1.33; S -1.29 1.91 -3.06; S -0.10 -3.55 1.57; S -2.39 -0.95 3.06"}}, "cell 5": {"energy_above_the_free_gas_eV": {"r²SCAN+rVV10": -0.33, "rev-vdW-DF2": -0.35, "PBE0-D3(BJ)": -0.35, "r²SCAN": -0.11}, "r²SCAN+rVV10": {"zero-point_energy_above_the_free_gas's_eV": 0.02, "gas's_wavenumbers_per_cm": ["soft", "soft", "soft", "soft", 90, 120, 1300, 1300, 1310, 1530, 1530, 3000, 3110, 3120, 3120], "gas's_bonds_Å": [1.092, 1.092, 1.093, 1.093], "nearest_contacts_Å": "H···S 3.24, H···S 3.25, H···S 3.27, H···S 3.31, H···S 3.35, H···S 3.36", "gas's_Bader_charge": 0.0, "from_its_centre_to_the_untouched_film's_nearest_atom_Å": 3.77, "film's_largest_move_Å": "S 0.04", "film's_strain_energy_eV": 0.0, "film's_bonds_changed": "none", "gas's_atoms_from_its_centre_Å": "C 0.00 0.00 0.00; H 0.11 1.08 -0.12; H 0.64 -0.52 -0.72; H -1.04 -0.28 -0.16; H 0.30 -0.28 1.01", "film's_atoms_within_4_Å_of_that_centre": "S -1.09 -1.00 -3.45; S -1.24 1.14 3.57; S -3.17 1.57 -1.76; S -0.14 2.65 -2.94; S -1.63 -2.47 2.65"}}}, "run_times": ["r²SCAN+rVV10 relaxation and vibrations of the free gas, in VASP (5 atoms): 632 s on 16 vCPUs (Intel Xeon).", "single points in r²SCAN+rVV10, then rev-vdW-DF2, then r²SCAN, then PBE0-D3(BJ), in VASP, 16 runs (5 to 107 atoms): 166 to 9,842 s each on 16 vCPUs (AMD EPYC, Intel Xeon).", "r²SCAN+rVV10 relaxation of the film alone, in VASP, 11 runs (102 atoms): 590 to 5,236 s each on 16 vCPUs (AMD EPYC, Intel Xeon).", "the search for sites and paths with the learned potential PET-MAD-S 1.6, 5 runs (107 atoms): 2,360 to 7,224 s each on 16 vCPUs (AMD EPYC, Intel Xeon).", "r²SCAN+rVV10 relaxation of the gas at a site, in VASP, 20 runs (107 atoms): 477 to 2,570 s each on 16 vCPUs (AMD EPYC, Intel Xeon).", "r²SCAN+rVV10 search for the saddle at a top, in VASP, 44 runs (107 atoms): 909 to 6,626 s each on 16 vCPUs (AMD EPYC, Intel Xeon).", "r²SCAN+rVV10 relaxations from both sides of the highest top, in VASP, 5 runs (107 atoms): 3,688 to 7,804 s each on 16 vCPUs (AMD EPYC, Intel Xeon).", "single points in r²SCAN+rVV10, in VASP, 10 runs (102 atoms): 576 to 999 s each on 16 vCPUs (AMD EPYC, Intel Xeon).", "r²SCAN+rVV10 vibrations of the gas in the held film, in VASP, 10 runs (107 atoms): 3,535 to 5,886 s each on 16 vCPUs (AMD EPYC, Intel Xeon)."]}